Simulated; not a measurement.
{"material": "amorphous Nb₀.₉Hf₀.₁O₂.₁N₀.₂₃ on Si", "family": "amorphous insulators on silicon, germanium and other cubic channels", "design": {"channel": "Si", "host": "Nb", "guest": "Hf", "share": 0.1, "nitrogen": 0.1}, "what": "one cell of amorphous Nb₀.₉Hf₀.₁O₂.₁N₀.₂₃", "formula": "Hf3Nb27N7O63", "method": "Quenched from the melt with the learned potential PET-MAD, which also gave the vibrations, and relaxed with its cell in r²SCAN (our DFT code). The gap with vibrations is from one snapshot, so its difference from the gap at rest is noisy. A gap is at Γ. It passes over one filled level for every 20 anions, and up to as many empty ones that are spread over fewer than ten atoms. The number of empty levels that are passed over is 2 in r²SCAN, 2 in HSE06, and in dielectric-dependent PBE0 0 at rest and 2 in the snapshot. So those four gaps may not all end on the same level. With no empty level passed over in each, and the same filled ones, the gaps would be 2.82, 3.69, 4.14 and 3.67 eV. Our DFT code is version 0.2.0, and VASP is version 6.6.1, in our patched build r10. PET-MAD gives forces in two ways, as the gradient of its energy and by a quicker direct prediction, which needn't agree with it. This cell was quenched with the gradient, and the glasses in the method's own check against measurements with the direct forces. The optical permittivity is from r²SCAN in VASP.", "check_against_measurements": {"summary": "This method failed its check, against internal photoemission from one group on 12 channels and photoemission from seven groups on silicon. Between channels, a change in the insulator's conduction edge over the channel's valence edge was 0.68 eV off (root mean square), where 0.5 was allowed and predicting no change gives 0.70. A change of insulator was 0.69 eV off for electrons, against 0.64, and 0.87 for holes, against 0.92. Without silica, both were about twice as far off as predicting no change. Against internal photoemission, the conduction edges of insulators other than silica lay 0.5 eV too low on silicon, on average, and 0.5 eV too high on germanium. Barriers for holes were 0.7 eV too high on average, and Al₂O₃'s and HfO₂'s on silicon 0.9 to 2.3 eV too high. Nine of the alloy channels weren't compared, SiGe among them. The channel's gap, which the barrier for electrons subtracts, is unchecked, as are the density, the permittivity and the bonds.", "properties": {}}, "caveats": ["By our own rule, a cell is partly crystallised if its cations' strongest Bragg peak is over half a perfect crystal's. Glassy ones have 0.15 to 0.4 of it, and some lie between.", "The hybrid's gaps of these glasses can miss those of real films by about 2 eV either way. Silica's is 9.9 eV against a measured 8.9 (Afanas'ev and Stesmans, 2000)."], "quench_ps": 13.8, "partly_crystallised": false, "density_g_cm3": 4.489, "optical_permittivity_zz": 4.717, "gap_ev": {"r2scan": 3.088, "hse06": 3.97, "dielectric_dependent_pbe0": 4.136, "dielectric_dependent_pbe0_with_vibrations": null}, "cations": {"Hf": {"anions_around": 5.667, "median_bond_angstrom": 2.065}, "Nb": {"anions_around": 5.259, "median_bond_angstrom": 1.954}}, "largest_force_left_ev_angstrom": 0.031, "structure_from_learned_potential": {"lattice_angstrom": [[11.563, 0.0, 0.0], [0.0, 11.563, 0.0], [0.0, 0.0, 11.563]], "sites_fractional": [["Hf", 0.8865, 0.5645, 0.148], ["Nb", 0.4031, 0.486, 0.9745], ["Hf", 0.7199, 0.2692, 0.3731], ["Nb", 0.2013, 0.2065, 0.1301], ["Nb", 0.1534, 0.4616, 0.1364], ["O", 0.5234, 0.984, 0.9268], ["O", 0.5946, 0.2999, 0.239], ["Nb", 0.5495, 0.9158, 0.0731], ["O", 0.2908, 0.5321, 0.1978], ["O", 0.6735, 0.65, 0.4778], ["O", 0.606, 0.132, 0.401], ["O", 0.7743, 0.9442, 0.4028], ["O", 0.2371, 0.5007, 0.97], ["Nb", 0.2133, 0.2739, 0.6132], ["O", 0.7806, 0.5919, 0.8448], ["O", 0.3749, 0.2537, 0.6635], ["O", 0.0328, 0.5118, 0.2566], ["O", 0.4555, 0.7201, 0.5563], ["O", 0.7625, 0.1301, 0.2494], ["O", 0.1324, 0.9171, 0.0327], ["O", 0.8214, 0.5905, 0.3013], ["O", 0.4251, 0.6324, 0.0476], ["Nb", 0.801, 0.3065, 0.9799], ["N", 0.1624, 0.366, 0.4864], ["Nb", 0.1974, 0.7764, 0.704], ["O", 0.0273, 0.5198, 0.0417], ["Nb", 0.37, 0.683, 0.2016], ["Nb", 0.3973, 0.844, 0.4801], ["O", 0.3017, 0.1927, 0.4697], ["O", 0.1286, 0.1377, 0.6274], ["O", 0.4117, 0.4752, 0.8156], ["O", 0.277, 0.0971, 0.0208], ["O", 0.6416, 0.2382, 0.0156], ["O", 0.4248, 0.9943, 0.5741], ["N", 0.1474, 0.3207, 0.0328], ["Nb", 0.5238, 0.2293, 0.1242], ["Nb", 0.6698, 0.9823, 0.8316], ["O", 0.7373, 0.3126, 0.8131], ["O", 0.7207, 0.2587, 0.5498], ["O", 0.9498, 0.5022, 0.4761], ["Nb", 0.9209, 0.6719, 0.7736], ["O", 0.5395, 0.6674, 0.8019], ["O", 0.6754, 0.8587, 0.7498], ["O", 0.9443, 0.3555, 0.8928], ["O", 0.354, 0.2185, 0.2223], ["Nb", 0.0844, 0.4298, 0.8805], ["Nb", 0.0799, 0.8323, 0.164], ["Nb", 0.9076, 0.0988, 0.1765], ["O", 0.2485, 0.8514, 0.5703], ["O", 0.9536, 0.0739, 0.3505], ["Nb", 0.0253, 0.397, 0.3835], ["O", 0.1611, 0.3484, 0.7539], ["N", 0.1601, 0.3319, 0.2584], ["Nb", 0.3015, 0.3078, 0.3626], ["N", 0.2738, 0.6366, 0.6979], ["O", 0.8816, 0.7901, 0.909], ["O", 0.4255, 0.8367, 0.1295], ["O", 0.6733, 0.4292, 0.4009], ["O", 0.0784, 0.1135, 0.1729], ["Nb", 0.8084, 0.8257, 0.0446], ["Nb", 0.9854, 0.0842, 0.698], ["O", 0.6783, 0.8897, 0.1814], ["N", 0.8821, 0.1849, 0.0409], ["O", 0.4885, 0.6269, 0.2906], ["O", 0.421, 0.3393, 0.0432], ["O", 0.7499, 0.9716, 0.9787], ["Nb", 0.6422, 0.9985, 0.3236], ["O", 0.0662, 0.8816, 0.3173], ["Nb", 0.2108, 0.9984, 0.9095], ["O", 0.5866, 0.4959, 0.9702], ["O", 0.5379, 0.0626, 0.1653], ["O", 0.9194, 0.223, 0.6639], ["O", 0.5274, 0.9057, 0.3874], ["O", 0.6333, 0.7924, 0.9849], ["N", 0.5996, 0.1138, 0.7304], ["O", 0.9096, 0.7666, 0.4393], ["O", 0.1988, 0.7312, 0.1683], ["O", 0.9662, 0.9743, 0.5791], ["O", 0.413, 0.4154, 0.3876], ["Nb", 0.7436, 0.2073, 0.6968], ["Nb", 0.8303, 0.6299, 0.4599], ["Hf", 0.5478, 0.5336, 0.4296], ["O", 0.3299, 0.0608, 0.7981], ["O", 0.2515, 0.8536, 0.8386], ["O", 0.7618, 0.6594, 0.0666], ["O", 0.333, 0.7846, 0.3467], ["O", 0.899, 0.3018, 0.3535], ["N", 0.0346, 0.5655, 0.8056], ["O", 0.8598, 0.6388, 0.6319], ["Nb", 0.6498, 0.6313, 0.9234], ["Nb", 0.4365, 0.1048, 0.6871], ["O", 0.0752, 0.0533, 0.8369], ["Nb", 0.9394, 0.9347, 0.4225], ["O", 0.8077, 0.4191, 0.0932], ["Nb", 0.4334, 0.5969, 0.6982], ["O", 0.0351, 0.7874, 0.7154], ["O", 0.4923, 0.4965, 0.5905], ["O", 0.9103, 0.9416, 0.1366], ["O", 0.952, 0.7359, 0.1309], ["O", 0.8211, 0.0611, 0.7637]]}, "structure_after_r2scan": {"lattice_angstrom": [[11.149, 0.015, 0.151], [0.015, 11.981, -0.18], [0.151, -0.18, 11.498]], "sites_fractional": [["Hf", 0.8775, 0.5628, 0.1478], ["Nb", 0.4061, 0.4823, 0.9857], ["Hf", 0.7186, 0.2622, 0.3773], ["Nb", 0.2028, 0.2209, 0.1227], ["Nb", 0.1543, 0.4673, 0.1305], ["O", 0.5125, 0.9755, 0.928], ["O", 0.5973, 0.2903, 0.2382], ["Nb", 0.5496, 0.9196, 0.0725], ["O", 0.3115, 0.5262, 0.1672], ["O", 0.6692, 0.644, 0.4873], ["O", 0.596, 0.1316, 0.4049], ["O", 0.7706, 0.9527, 0.415], ["O", 0.2339, 0.5031, 0.9616], ["Nb", 0.2165, 0.275, 0.6158], ["O", 0.7687, 0.6066, 0.8405], ["O", 0.3791, 0.2571, 0.6697], ["O", 0.028, 0.5113, 0.2519], ["O", 0.4513, 0.7417, 0.5757], ["O", 0.7643, 0.1238, 0.253], ["O", 0.1545, 0.9137, 0.0406], ["O", 0.8054, 0.5878, 0.3019], ["O", 0.4512, 0.632, 0.0371], ["Nb", 0.7986, 0.3053, 0.9817], ["N", 0.1578, 0.3599, 0.4859], ["Nb", 0.2028, 0.7849, 0.7061], ["O", 0.024, 0.5268, 0.0378], ["Nb", 0.3815, 0.6833, 0.2002], ["Nb", 0.3912, 0.8431, 0.4848], ["O", 0.3145, 0.2026, 0.4731], ["O", 0.1408, 0.1383, 0.6398], ["O", 0.4107, 0.4767, 0.8195], ["O", 0.2842, 0.107, 0.0205], ["O", 0.6358, 0.2294, 0.0096], ["O", 0.4163, 0.9912, 0.5723], ["N", 0.1417, 0.3297, 0.0302], ["Nb", 0.5191, 0.2228, 0.1255], ["Nb", 0.6709, 0.981, 0.8335], ["O", 0.7329, 0.3061, 0.8145], ["O", 0.7189, 0.2505, 0.5542], ["O", 0.9457, 0.5106, 0.4687], ["Nb", 0.913, 0.6788, 0.7753], ["O", 0.5339, 0.6695, 0.8067], ["O", 0.6856, 0.8599, 0.7519], ["O", 0.9398, 0.3602, 0.8936], ["O", 0.3528, 0.2159, 0.224], ["Nb", 0.08, 0.4429, 0.8763], ["Nb", 0.0856, 0.8232, 0.1596], ["Nb", 0.9087, 0.0923, 0.1664], ["O", 0.2304, 0.8488, 0.5592], ["O", 0.9584, 0.062, 0.3434], ["Nb", 0.0256, 0.3995, 0.3812], ["O", 0.1617, 0.3594, 0.7491], ["N", 0.1644, 0.3448, 0.2545], ["Nb", 0.301, 0.3102, 0.3632], ["N", 0.2637, 0.6417, 0.7067], ["O", 0.8788, 0.7921, 0.9151], ["O", 0.4297, 0.8298, 0.135], ["O", 0.6724, 0.4175, 0.4054], ["O", 0.0775, 0.1296, 0.1668], ["Nb", 0.804, 0.8198, 0.0545], ["Nb", 0.9928, 0.076, 0.703], ["O", 0.6825, 0.8916, 0.1867], ["N", 0.8761, 0.1826, 0.0397], ["O", 0.5047, 0.6177, 0.2767], ["O", 0.417, 0.3374, 0.0477], ["O", 0.7346, 0.9675, 0.9884], ["Nb", 0.6385, 0.0002, 0.3282], ["O", 0.0783, 0.8806, 0.3091], ["Nb", 0.2225, 0.9988, 0.914], ["O", 0.5905, 0.4834, 0.9635], ["O", 0.5368, 0.061, 0.1673], ["O", 0.9244, 0.2088, 0.6647], ["O", 0.519, 0.9074, 0.382], ["O", 0.6304, 0.7904, 0.9909], ["N", 0.5991, 0.1046, 0.7298], ["O", 0.9053, 0.7727, 0.4172], ["O", 0.2012, 0.7153, 0.1628], ["O", 0.977, 0.9721, 0.5784], ["O", 0.4099, 0.4203, 0.3772], ["Nb", 0.745, 0.2011, 0.6995], ["Nb", 0.8318, 0.639, 0.4566], ["Hf", 0.5517, 0.5298, 0.4204], ["O", 0.3337, 0.0682, 0.798], ["O", 0.2728, 0.8636, 0.8336], ["O", 0.7533, 0.6561, 0.0692], ["O", 0.3392, 0.7611, 0.3477], ["O", 0.9024, 0.2989, 0.3579], ["N", 0.0213, 0.5657, 0.7995], ["O", 0.8684, 0.6641, 0.6248], ["Nb", 0.6329, 0.6296, 0.9335], ["Nb", 0.4356, 0.1077, 0.6787], ["O", 0.0808, 0.0439, 0.8439], ["Nb", 0.9419, 0.9342, 0.4202], ["O", 0.8037, 0.4156, 0.0981], ["Nb", 0.4247, 0.5928, 0.7088], ["O", 0.0402, 0.7933, 0.7385], ["O", 0.4754, 0.5124, 0.5787], ["O", 0.9202, 0.9383, 0.1234], ["O", 0.9444, 0.7349, 0.139], ["O", 0.8253, 0.0599, 0.7729]]}, "notes_on_the_results": {"why_null": "Values of dielectric_dependent_pbe0_with_vibrations that aren't known to be sound are left out."}, "run_times": ["r²SCAN and HSE06 on the channel's crystal in our DFT code (8 atoms): 26 s on 16 vCPUs (Intel Xeon).", "melt and quench of the insulator on the channel with PET-MAD, 10 runs (210 atoms): 904 to 1,670 s each on 16 vCPUs (AMD EPYC).", "r²SCAN relaxation of the stack in our DFT code, 10 runs (210 atoms): 156 to 419 s each on 16 vCPUs (AMD EPYC, Intel Xeon).", "melt, quench and vibrations of the glass with PET-MAD, on its energy's gradient, 6 runs (100 atoms): 3,061 to 3,128 s each on 4 vCPUs (AMD EPYC).", "r²SCAN relaxation of the glass in our DFT code, 5 runs (100 atoms): 207 to 1,436 s each on 16 vCPUs (AMD EPYC, Intel Xeon).", "levels of the glass in our DFT code, once with HSE06 and twice with dielectric-dependent PBE0, 5 runs (100 atoms): 250 to 544 s each on 16 vCPUs (AMD EPYC, Intel Xeon).", "r²SCAN relaxation of the glass in our DFT code, with no result: 332 s on 16 vCPUs (Intel Xeon)."]}